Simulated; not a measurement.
{"formula": "Zr3Rh2Si4", "space_group": "C2/m", "property": "Bader charges", "method": {"name": "r²SCAN, with Bader's analysis of the density", "program": "our DFT code", "known_error": "In our tests on over 100 crystals, our DFT code's and VASP's mean charges of an element differed by 0.01 e in the median, and by about 0.3 e at most, in perchlorates, where our DFT code's match a calculation with all the electrons."}, "notes": ["Sites are numbered by element in the order of the structure's list, and are given only where an element's atoms differ by 0.05 e or more.", "A Bader charge is not an oxidation state: in a salt it's usually smaller, and in an alloy it also counts how the atoms share the space.", "Our own script averages the atoms' charges, and gives any maximum of the density on a bond between two like atoms of a non-metal or metalloid to those atoms.", "Electrons between the atoms, as in an electride, count as an atom's unless the density has a maximum there."], "structure": {"cell": {"a": 10.284, "b": 3.951, "c": 7.703, "beta": 109.82}, "sites": [["Zr", "2a", 0, 0, 0], ["Zr", "4i", 0.3778, 0, 0.302], ["Rh", "4i", 0.3145, 0, 0.6429], ["Si", "4i", 0.0796, 0, 0.4073], ["Si", "4i", 0.283, 0, 0.9309]], "relaxed_in": "r²SCAN", "starting_structure": "a calculated one from the Alexandria database"}, "values": {"mean_charges_e": {"Zr": 1.57, "Rh": -1.31, "Si": -0.52}, "charges_of_unlike_sites_e": {"Si1": -0.28, "Si2": -0.77}, "mean_basin_volumes_Å3": {"Zr": 14.1, "Rh": 19.1, "Si": 16.7}}, "ground_state": {"method": "r²SCAN", "program": "our DFT code", "energy_above_hull_meV_per_atom": 42, "magnetic_order": "none"}, "run_times": {"this_property": ["Our DFT code, r²SCAN single point with Bader charges (9 atoms, 750 k-points): 12 s on 16 vCPUs (AMD EPYC)."]}}